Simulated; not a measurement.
{"formula": "Pr3TaO7", "space_group": "Cmcm", "property": "effective masses", "method": {"name": "r²SCAN without spin–orbit coupling or phonons, as the bare bands' conductivity masses, averaged over each edge's carriers at 300 K", "program": "Our DFT code and BoltzTraP2 26.3.1", "known_error": "We have no test with 4f electrons in the core, and in our tests against HSE06 with spin–orbit coupling, r²SCAN's mean masses were 8% off for the electrons of 12 semiconductors and 13% off for the holes of nine, which were mostly too light."}, "notes": ["A carrier's mass is the harmonic mean over directions.", "The distance to the next band is the least at one k-point, among the states within 0.1 eV of the edge.", "Spin–orbit coupling on its heavy atoms can change the masses markedly.", "Real 4f levels, which are left out, can lie within the gap, and then take the place of a band edge.", "Coordinates of k are in the reciprocal axes of the conventional cell.", "The remaining notes are on the crystal's structure and ground state.", "A real form can lie above another if it is made at high pressure or temperature. DFT can also misrank two forms, as r²SCAN puts rutile above anatase, and hcp Co above bcc.", "Pr is calculated as trivalent, with its 4f electrons held in the core, so their moment and levels are left out. Its PAW file is pslibrary's, regenerated with an added f projector that was set by agreement with VASP.", "Pr's filled 4f level can really lie above the anions' bands, and narrow the gap greatly.", "The gap in r²SCAN is usually too narrow, unless a real 4f level lies inside it.", "The ground state's values with spin–orbit coupling are our DFT code's without it, plus the changes that VASP finds in r²SCAN, since our DFT code can't add it with our PAW files that hold 4f electrons in the core."], "caution": "The crystal's structure or ground state is in some doubt; see the notes after the results.", "values": {"electron_mass_mₑ": 2.7, "electron_masses_by_direction_mₑ": {"along c": 0.97, "along a": 16, "along b": 40}, "electron_density_of_states_mass_mₑ": 8.0, "effective_density_of_conduction_states_at_300_K_per_cm3": 5.6e+20, "conduction_bottom_at": "zone-boundary point k = (0.5, 0.5, 0)", "distance_to_the_next_conduction_band_eV": 0.21, "hole_mass_mₑ": 1.9, "hole_masses_by_direction_mₑ": {"along b": 1.0, "along a": 2.5, "along c": 5.3}, "hole_density_of_states_mass_mₑ": 2.5, "effective_density_of_valence_states_at_300_K_per_cm3": 9.7e+19, "valence_top_at": "zone-boundary point k = (1, 0, 0)", "distance_to_the_next_valence_band_eV": 0.03}, "structure": {"cell": {"a": 11.088, "b": 7.55, "c": 7.718}, "sites": [["Pr", "4a", 0, 0, 0], ["Pr", "8g", 0.2256, 0.2989, 0.25], ["Ta", "4b", 0, 0.5, 0], ["O", "4c", 0, 0.4327, 0.25], ["O", "8g", 0.1308, 0.0241, 0.25], ["O", "16h", 0.1251, 0.3148, 0.535]], "relaxed_in": "r²SCAN", "starting_structure": "a calculated one from the Materials Project"}, "ground_state": {"method": "r²SCAN", "program": "our DFT code", "energy_above_hull_meV_per_atom": 6, "magnetic_order_without_4f_moments": "none"}, "notes_on_the_results": {"notes": ["The conduction band comes within 0.02 eV of its bottom at the zone-boundary point k = (1, 0, 0) too.", "The remaining notes are on the crystal's structure and ground state.", "The crystal lies 6 meV per atom above another structure of this formula, one built by analogy with a form of Nd₃TaO₇, in space group Pnma."]}, "run_times": {"this_property": ["Our DFT code, r²SCAN single point with band energies, 5 runs (22 atoms, 36 k-points): from 9 s (bands at 39 k-points) to 23 s (bands at 320 k-points) on 16 vCPUs (AMD EPYC), summing to 96 s.", "BoltzTraP2, band interpolation and Boltzmann transport (22 atoms, 8 bands, 488 irreducible k-points): 12 s on 4 vCPUs (AMD EPYC).", "Together these used 26 vCPU-minutes."]}}